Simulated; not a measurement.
{"formula": "SrNiSn3", "space_group": "Cmmm", "property": "orbital make-up of the electronic states", "method": {"name": "r²SCAN, with Löwdin's projections of the states", "program": "our DFT code", "known_error": "In our tests on 61 crystals, our DFT code and VASP agreed within 0.05 eV on a centre and 1 point on a share nine times in ten, but another choice of orbitals often changes a share by 10 to 60% of itself, and typically moves a centre by 0.1 eV, or by 0.3 for an early metal's d and 0.7 for a metal's p."}, "notes": ["Our DFT code projects the states on free atoms' orbitals, made orthogonal by Löwdin's method, and our own script averages over energy, so counts and shares are approximate.", "A shell's centre is the mean energy of the middle 80% of its filled states, over all its element's atoms, and its marks are the means around their 10% and 90% points. Its count includes its share of the bonds, so a formally empty shell has one too.", "Energies are from the Fermi level, and states are counted down to −12 eV, or −17 for Sn 5s and Sn 5p. A shell may have gaps between its marks, so its centre is a mean and needn't be a level. Weight in a distant band can pull a mark far out, and the centre too.", "Densities of states are of both spins, and are converged to about 5%, except beside narrow peaks and in dips. Those at the Fermi level are averaged over about 0.1 eV, so beside a steep edge they take in its tail.", "The rest of the states lies in shells that aren't named, such as most elements' outer s, or in no orbital, as between the atoms. Most metals' empty p shells aren't projected on, so their neighbours' counts and shares take in part of that weight.", "The empty d shell of Sr is projected on for the shares, and not for the counts.", "The d shell of Sr is wide enough to take in part of the neighbours' states, so its weight at the Fermi level can be too high.", "These states are calculated without spin–orbit coupling, which would split Sn 5p."], "values": {"filled_shells": {"Ni 3d": {"electrons_per_atom": 9.0, "centre_eV": -1.78, "lower_mark_eV": -2.8, "upper_mark_eV": -0.8}, "Sn 5s": {"electrons_per_atom": 1.5, "centre_eV": -7.42, "lower_mark_eV": -9.6, "upper_mark_eV": -3.5}, "Sn 5p": {"electrons_per_atom": 2.9, "centre_eV": -2.66, "lower_mark_eV": -6.7, "upper_mark_eV": -0.6}}, "states_at_the_fermi_level_per_eV_per_atom": 0.37, "mean_states_per_eV_per_atom_in_ranges_from_the_fermi_level": {"−1.5 to 0 eV": 0.78, "−0.3 to 0 eV": 0.43, "0 to 0.3 eV": 0.32, "0 to 1.5 eV": 0.31}, "shares_at_the_fermi_level_percent": {"Sn 5p": 47, "Ni 3d": 25, "Sr 4d": 19, "Sn 5s": 5, "the rest": 4}, "states_at_the_fermi_level_per_eV_per_atom_of_its_element": {"Sr 4d": 0.35, "Ni 3d": 0.47, "Sn 5s": 0.031, "Sn 5p": 0.29}}, "structure": {"cell": {"a": 4.531, "b": 24.213, "c": 4.579}, "sites": [["Sr", "4i", 0, 0.1686, 0], ["Ni", "4j", 0, 0.3911, 0.5], ["Sn", "4i", 0, 0.4408, 0], ["Sn", "4j", 0, 0.0594, 0.5], ["Sn", "4j", 0, 0.2865, 0.5]], "relaxed_in": "r²SCAN", "starting_structure": "a calculated one from the Alexandria database"}, "ground_state": {"method": "r²SCAN", "program": "our DFT code", "energy_above_hull_meV_per_atom": 2, "magnetic_order": "none"}, "notes_on_the_results": {"notes": ["Within 1.5 eV of the Fermi level the density of states, per eV and atom and averaged over about 0.1 eV, is highest (1.25) at −1.30 eV. Within 1.5 eV of the Fermi level it is lowest (0.25) at +0.80 eV."]}, "run_times": {"this_property": ["Our DFT code, r²SCAN single point with density of states, 2 runs (10 atoms, 8×8×8 k-mesh, 3,150-point k-mesh for the density of states): 67 to 74 s each on 16 vCPUs (AMD EPYC).", "Of these, the runs added for the analysis of the shells (methods run: r²SCAN) used 20 vCPU-minutes.", "Of these, the runs added for the analysis of the Fermi level (methods run: r²SCAN) used 18 vCPU-minutes.", "A calculation may also rest on runs that weren't added for it."]}}